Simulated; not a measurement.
{"formula": "FeNi3Ge", "space_group": "C2/c", "property": "relaxed structure and formation energy", "method": {"name": "r²SCAN", "program": "dft", "known_error": "On magnetic metals in our tests, it missed measured formation enthalpies by 0.08 eV per atom and volumes by 2% on average. Its competing phases and elements may have used any of our builds. Put on one zero, their energies agreed within 0.13 meV per atom in nine of ten, but about one magnetic run in fifty ended in another state."}, "notes": ["A learned potential took the relaxation's first steps, and DFT finished it. No distortion of lower symmetry was looked for, except any that an order of spins or orbitals brings, so the crystal may be unstable against one.", "The hull is built from a list of measured and predicted phases of these elements, in the same method. Most of those were relaxed by a learned potential and then loosely by DFT, which in a few left the potential's cell as it was.", "In our tests the cohesive energies of 22 transition metals missed by 0.4 eV per atom on average, and a compound carries its elements' errors in proportion.", "The states at the Fermi level are averaged over about 0.1 eV.", "A label such as Ni1 counts that element's sites, in the structure's order.", "The formation energy is relative to ferromagnetic bcc Fe, ferromagnetic fcc Ni and diamond Ge.", "Our list of phases has no other structure of this formula, so none was compared.", "r²SCAN puts the magnetic metals Cr, Fe and Co too low in energy beside many of their compounds, so one that has been made can seem unstable, most of all where that element is among its competing phases. In our tests, the formation energies of CoSb, Co₂P, Zr₂Co, HfCo₂, FeGe, FeSi and Cr₃Si lay about 0.1 to 0.2 eV per atom above measured ones, but those of Pt's alloys with Cr or Fe (CrPt₃, FePt, FePt₃ and Fe₃Pt) lay about as far below.", "r²SCAN can give a metal moments that are too large, or that the real one lacks, and can choose the wrong order."], "values": {"formation_energy_eV_per_atom": -0.159, "energy_above_hull_meV_per_atom": 41, "cohesive_energy_eV_per_atom": 4.66, "band_gap_eV": 0.0, "states_at_fermi_level_per_eV_per_atom": 0.46, "unenhanced_sommerfeld_coefficient_mJ_per_K2_per_mol_of_atoms": 1.09, "density_g_per_cm3": 8.89, "volume_Å3_per_atom": 11.37, "magnetic_order": "ferromagnetic", "kind_of_order_is_decided_in_this_method": true, "net_moment_μB_per_formula_unit": 4.31, "dimensions_of_bonding": 3, "is_polar": false, "nearest_neighbours_Å": {"Ni–Ge": 2.42, "Fe–Ni": 2.43}, "neighbours": {"Fe": "9 Ni at 2.43 to 2.55 Å and 3 Ge (2 at 2.62 and 1 at 2.76 Å) [cuboctahedron]", "Ni1": "3 Ge (2 at 2.42 and 1 at 2.55 Å), 2 Fe at 2.43 Å and 7 Ni at 2.53 to 2.62 Å [cuboctahedron]", "Ni2": "4 Fe (2 at 2.52 and 2 at 2.53 Å), 4 Ge at 2.54 Å and 4 Ni (1 at 2.55, 1 at 2.57 and 2 at 2.62 Å) [cuboctahedron]", "Ni3": "2 Ge at 2.43 Å, 3 Fe (2 at 2.44 and 1 at 2.55 Å) and 7 Ni at 2.51 to 2.62 Å [cuboctahedron]", "Ge": "9 Ni at 2.42 to 2.55 Å and 3 Fe (2 at 2.62 and 1 at 2.76 Å) [cuboctahedron]"}, "shortest_distances_of_other_pairs_Å": {"Fe–Fe": 3.79, "Ge–Ge": 3.82}, "lowest_mixture_of_other_formulas": [{"formula": "Ni3Ge", "space_group": "Pm-3m", "share_of_atoms": 0.725, "formation_energy_eV_per_atom": -0.244, "structure_is_from": "the Materials Project"}, {"formula": "Fe8Ni", "space_group": "I4/mmm", "share_of_atoms": 0.225, "formation_energy_eV_per_atom": -0.044, "structure_is_from": "Alexandria"}, {"formula": "Ni5Ge3", "space_group": "C2/c", "share_of_atoms": 0.05, "formation_energy_eV_per_atom": -0.27, "structure_is_from": "the Materials Project"}], "energy_above_that_mixture_meV_per_atom": 41}, "structure": {"cell": {"a": 4.251, "b": 12.976, "c": 4.246, "beta": 103.82}, "sites": [["Fe", "4e", 0, 0.1446, 0.25], ["Ni", "4e", 0, 0.5535, 0.25], ["Ni", "4e", 0, 0.7502, 0.25], ["Ni", "4e", 0, 0.9484, 0.25], ["Ge", "4e", 0, 0.3572, 0.25]], "relaxed_in": "r²SCAN", "before_relaxation": {"source": "a calculated one from the Alexandria database", "space_group": "C2/c", "cell": {"a": 4.312, "b": 13.006, "c": 4.317, "beta": 106.42}, "sites": [["Fe", "4e", 0, 0.1445, 0.25], ["Ni", "4e", 0, 0.5527, 0.25], ["Ni", "4e", 0, 0.7503, 0.25], ["Ni", "4e", 0, 0.9495, 0.25], ["Ge", "4e", 0, 0.3551, 0.25]]}}, "run_times": {"relaxation_and_ground_state": ["The learned potential PET-OMat, first guess at the structure, which DFT may not use (10 atoms): 9 s on 4 vCPUs (AMD EPYC).", "r²SCAN single point, 2 runs (10 atoms): 13 s (320 k-points, light settings) and 18 s (108 k-points, spin-polarised) on 4 vCPUs (AMD EPYC).", "r²SCAN single point, 18 runs (spin-polarised): from 10 s (10 atoms, 320 k-points, light settings) to 83 s (40 atoms, 96 k-points, light settings) on 16 vCPUs, summing to 7.5 min.", "r²SCAN relaxation, 4 runs (spin-polarised): from 26 s (10 atoms, 360 k-points, 6 steps) to 68 s (20 atoms, 200 k-points, 6 steps) on 16 vCPUs, summing to 2.7 min.", "r²SCAN single point with band energies, 2 runs (10 atoms, 768 k-points, bands at 273 k-points, spin-polarised): 29 to 38 s each on 16 vCPUs (AMD EPYC).", "Together these used 3.0 vCPU-hours."]}}